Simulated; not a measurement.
{"formula": "K2PdH6", "space_group": "Fm-3m", "property": "spin–orbit splittings at the band edges", "method": {"name": "r²SCAN with spin–orbit coupling", "program": "dft", "known_error": "In our tests on 11 semiconductors with no atom heavier than tellurium, r²SCAN's split-off energies were typically 5% under the measured ones (in Carrier and Wei, arXiv:cond-mat/0403409), while its gaps are usually too narrow, and its spin splittings have had only one test against measurement (Sakano et al., arXiv:1205.3005)."}, "notes": ["The bands, and so the gap, were made self-consistent with spin–orbit coupling, with no atom moved.", "The crystal has an inversion, which with time reversal keeps every level twofold, so no band's spins are split.", "The remaining notes are on the crystal's structure and ground state.", "The gap in r²SCAN is typically 20 to 30% too narrow, by our tests."], "structure": {"cell": {"a": 8.133}, "sites": [["K", "8c", 0.25, 0.25, 0.25], ["Pd", "4a", 0, 0, 0], ["H", "24e", 0.2002, 0, 0]], "relaxed_in": "r²SCAN", "starting_structure": "a calculated one from the Alexandria database"}, "values": {"r²SCAN_gap_without_the_coupling_eV": 3.74, "r²SCAN_gap_with_the_coupling_eV": 3.69, "valence_top_at": "L", "conduction_bottom_at": "X", "valence_spin_splitting_meV": 0, "valence_spin_splitting_coefficient_α_eV_Å": 0, "conduction_spin_splitting_meV": 0, "conduction_spin_splitting_coefficient_α_eV_Å": 0}, "ground_state": {"method": "r²SCAN", "program": "dft", "energy_above_hull_meV_per_atom": 0, "magnetic_order": "none"}, "notes_on_the_results": {"notes": ["Without the coupling, neither edge is a threefold level that lies clear of the other bands, so no split-off energy is given."]}, "run_times": {"this_property": ["r²SCAN+SOC single point with band energies (9 atoms, 4×4×4 k-mesh, with a search for the band edges over many further k-points): 5 s on 16 vCPUs (Intel Xeon)."]}}